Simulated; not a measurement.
{"formula": "RbH3", "space_group": "R3m", "property": "orbital make-up of the electronic states", "method": {"name": "r²SCAN, with Löwdin's projections of the states", "program": "our DFT code", "known_error": "In our tests on 61 crystals, our DFT code and VASP agreed within 0.05 eV on a centre and 1 point on a share nine times in ten, but another choice of orbitals often changes a share by 10 to 60% of itself, and typically moves a centre by 0.1 eV, or by 0.3 for an early metal's d and 0.7 for a metal's p."}, "notes": ["Our DFT code projects the states on free atoms' orbitals, made orthogonal by Löwdin's method, and our own script averages over energy, so counts and shares are approximate.", "A shell's centre is the mean energy of the middle 80% of its filled states, over all its element's atoms, and its marks are the means around their 10% and 90% points. Its count includes its share of the bonds, so a formally empty shell has one too.", "Energies are from the valence-band top, and states are counted down to −12 eV, or −17 for Rb 4p. A shell may have gaps between its marks, so its centre is a mean and needn't be a level. Weight in a distant band can pull a mark far out, and the centre too.", "The shares of the highest filled and the lowest empty state are means over any states that are degenerate with them. Those within 0.3 eV can differ, since a flatter band nearby can outweigh that state.", "These states are calculated without spin–orbit coupling, which would split Rb 4p.", "The remaining notes are on the crystal's structure and ground state.", "The gap in r²SCAN is typically 20 to 30% too narrow, by our tests."], "caution": "Some of these results are doubtful; see the notes after them.", "structure": {"cell": {"a": 4.733, "c": 11.521}, "sites": [["Rb", "3a", 0, 0, 0], ["H", "3a", 0, 0, 0.2501], ["H", "3a", 0, 0, 0.4266], ["H", "3a", 0, 0, 0.4925]], "relaxed_in": "r²SCAN", "starting_structure": "a calculated one from the Alexandria database"}, "values": {"filled_shells": {"Rb 4p": {"electrons_per_atom": 6.0, "centre_eV": -10.68, "lower_mark_eV": -10.8, "upper_mark_eV": -10.6}, "H 1s": {"electrons_per_atom": 1.2, "centre_eV": -3.66, "lower_mark_eV": -6.6, "upper_mark_eV": -0.2}}, "shares_within_0.3_eV_of_the_valence_band_top_percent": {"H 1s": 85, "the rest": 15}, "shares_within_0.3_eV_of_the_conduction_band_bottom_percent": {"H 1s": 19, "the rest": 81}, "shares_of_the_highest_filled_state_percent": {"H 1s": 72, "the rest": 28}, "shares_of_the_lowest_empty_state_percent": {"H 1s": 21, "the rest": 79}}, "ground_state": {"method": "r²SCAN", "program": "our DFT code", "energy_above_hull_meV_per_atom": 53, "magnetic_order": "none"}, "notes_on_the_results": {"notes": ["The highest energy at which Rb 4p holds most of the states is −10.57 eV, and the next band begins 3.70 eV above that.", "The rest of the states lies in shells that aren't named, such as most elements' outer s, or in no orbital, as between the atoms. At the conduction-band bottom it is so large that the named shells are a poor description. Most metals' empty p shells aren't projected on, so their neighbours' counts and shares take in part of that weight.", "The remaining notes are on the crystal's structure and ground state.", "The crystal's relaxation began in space group Cm with 4 atoms in the primitive cell, and ended within 0.03 Å of the higher symmetry of space group R3m."]}, "run_times": {"this_property": ["Our DFT code, r²SCAN single point with density of states (4 atoms, 7×7×7 k-mesh, 14×14×14 k-mesh for the density of states): 13 s on 16 vCPUs (Intel Xeon)."]}}